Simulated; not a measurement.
{"material": "amorphous Ba₀.₈Ti₀.₂O₁.₂ on 4H-SiC", "family": "amorphous insulators on GaN and silicon carbide", "design": {"channel": "4H-SiC", "host": "Ba", "guest": "Ti", "share": 0.2, "nitrogen": 0}, "what": "one periodic stack of amorphous Ba₀.₈Ti₀.₂O₁.₂ and 4H-SiC(0001), with two interfaces", "formula": "Ba32Ti8C120H24O60Si120", "method": "Quenched from the melt with the learned potential PET-MAD, and partly relaxed in r²SCAN with the channel's inner planes held. The barriers use this stack's line-up, HSE06 edges for the channel, and dielectric-dependent PBE0 edges for the vibrating glass. The channel is two mirrored halves, whose backs are capped with hydrogen and face each other across a gap.", "check_against_measurements": {"summary": "Barriers for holes were compared with 18 photoemission values from three groups, mostly of simple oxides on GaN. A change of insulator within one group's values was 0.63 eV off, against 1.03 eV for predicting no change, but among the metal oxides alone it was hardly better than predicting no change. Barriers for electrons failed the same check (1.6 eV off, no better than no change), and oxynitrides, the interface's own dipole and the other properties are unchecked.", "properties": {"barrier for holes": {"bar": "missed, with an error in a change of 0.63 eV, where 0.5 was allowed and predicting no change gives 1.03", "least_change_taken_as_resolved": "0.65 eV"}}, "failed": {"barrier for electrons": "an error in a change of 1.63 eV, against a bar of 0.50 and 1.60 for predicting no change"}}, "known_limit": "Against 12 measured cases on GaN and SiC, ten of this method's conduction edges were within about 0.8 eV, as often high as low. MgO's was about 3 eV too low, and that of an oxide of Al and Ti 1.5 eV too high. So a change in the barrier for electrons between insulators was no better than predicting none.", "caveats": ["By our own rule, a cell is partly crystallised if its cations' strongest Bragg peak is over half a perfect crystal's. Glassy ones have 0.15 to 0.4 of it, and some lie between.", "The hybrid's gaps of these glasses can miss those of real films by about 2 eV either way. Silica's is 9.9 eV against a measured 8.9 (Afanas'ev and Stesmans, 2000), and MgO's barriers on GaN are 2.3 eV for holes and 0.1 for electrons, against a measured 1.2 and 2.8 (Supardan and colleagues, 2019)."], "quench_ps": 13.8, "partly_crystallised": false, "strongest_bragg_peak_of_the_cations": 0.308, "barriers_ev": {"electrons": -0.0, "holes": 1.509}, "r2scan_gap_at_one_k_point_ev": 1.021, "largest_force_left_ev_angstrom": 0.16, "structure_from_learned_potential": {"lattice_angstrom": [[9.228, 5.328, 0.0], [-9.228, 5.328, 0.0], [0.0, 0.0, 50.637]], "sites_fractional": [["Si", 1.0, 0.4996, 0.5421], ["Si", 0.1691, 0.8371, 0.5415], ["Si", 0.9996, 0.0085, 0.5417], ["Si", 0.1662, 0.3369, 0.5405], ["Si", 0.3351, 0.6692, 0.5319], ["Si", 0.329, 0.1634, 0.5423], ["Si", 0.503, 0.5028, 0.5421], ["Si", 0.671, 0.8345, 0.5422], ["Si", 0.4962, 0.9993, 0.5436], ["Si", 0.6643, 0.3329, 0.5437], ["Si", 0.8332, 0.67, 0.544], ["Si", 0.8343, 0.1693, 0.5415], ["C", 0.1665, 0.6677, 0.5281], ["C", 0.3343, 0.0006, 0.5286], ["C", 0.1666, 0.1707, 0.5285], ["C", 0.3354, 0.5009, 0.5287], ["C", 0.5037, 0.836, 0.5291], ["C", 0.4983, 0.3343, 0.53], ["C", 0.6676, 0.6677, 0.5293], ["C", 0.8316, 0.0014, 0.5287], ["C", 0.6649, 0.1662, 0.5302], ["C", 0.8332, 0.5022, 0.5304], ["C", 0.9999, 0.8376, 0.5303], ["C", 0.0, 0.3351, 0.5283], ["Si", 0.1653, 0.6668, 0.4906], ["Si", 0.3339, 0.0009, 0.4918], ["Si", 0.1662, 0.1667, 0.4916], ["Si", 0.3338, 0.4987, 0.4906], ["Si", 0.502, 0.8354, 0.4909], ["Si", 0.5003, 0.3335, 0.4923], ["Si", 0.6677, 0.6666, 0.492], ["Si", 0.8332, 0.0001, 0.4916], ["Si", 0.666, 0.167, 0.4925], ["Si", 0.8326, 0.5001, 0.4926], ["Si", 0.9996, 0.8343, 0.4924], ["Si", 0.999, 0.3329, 0.4914], ["C", 0.1667, 0.5, 0.4791], ["C", 0.3333, 0.8333, 0.4791], ["C", 0.1667, 1.0, 0.4791], ["C", 0.3333, 0.3333, 0.4791], ["C", 0.5, 0.6667, 0.4791], ["C", 0.5, 0.1667, 0.4791], ["C", 0.6667, 0.5, 0.4791], ["C", 0.8333, 0.8333, 0.4791], ["C", 0.6667, 1.0, 0.4791], ["C", 0.8333, 0.3333, 0.4791], ["C", 0.0, 0.6667, 0.4791], ["C", 0.0, 0.1667, 0.4791], ["Si", 0.1667, 0.5, 0.4417], ["Si", 0.3333, 0.8333, 0.4417], ["Si", 0.1667, 1.0, 0.4417], ["Si", 0.3333, 0.3333, 0.4417], ["Si", 0.5, 0.6667, 0.4417], ["Si", 0.5, 0.1667, 0.4417], ["Si", 0.6667, 0.5, 0.4417], ["Si", 0.8333, 0.8333, 0.4417], ["Si", 0.6667, 1.0, 0.4417], ["Si", 0.8333, 0.3333, 0.4417], ["Si", 0.0, 0.6667, 0.4417], ["Si", 0.0, 0.1667, 0.4417], ["C", 0.1667, 0.6667, 0.4293], ["C", 0.3333, 0.0, 0.4293], ["C", 0.1667, 0.1667, 0.4293], ["C", 0.3333, 0.5, 0.4293], ["C", 0.5, 0.8333, 0.4293], ["C", 0.5, 0.3333, 0.4293], ["C", 0.6667, 0.6667, 0.4293], ["C", 0.8333, 0.0, 0.4293], ["C", 0.6667, 0.1667, 0.4293], ["C", 0.8333, 0.5, 0.4293], ["C", 0.0, 0.8333, 0.4293], ["C", 0.0, 0.3333, 0.4293], ["Si", 0.1667, 0.6667, 0.392], ["Si", 0.3333, 0.0, 0.392], ["Si", 0.1667, 0.1667, 0.392], ["Si", 0.3333, 0.5, 0.392], ["Si", 0.5, 0.8333, 0.392], ["Si", 0.5, 0.3333, 0.392], ["Si", 0.6667, 0.6667, 0.392], ["Si", 0.8333, 0.0, 0.392], ["Si", 0.6667, 0.1667, 0.392], ["Si", 0.8333, 0.5, 0.392], ["Si", 0.0, 0.8333, 0.392], ["Si", 0.0, 0.3333, 0.392], ["C", 1.0, 0.5, 0.3797], ["C", 0.1667, 0.8333, 0.3797], ["C", 0.0, 0.0, 0.3797], ["C", 0.1667, 0.3333, 0.3797], ["C", 0.3333, 0.6667, 0.3797], ["C", 0.3333, 0.1667, 0.3797], ["C", 0.5, 0.5, 0.3797], ["C", 0.6667, 0.8333, 0.3797], ["C", 0.5, 1.0, 0.3797], ["C", 0.6667, 0.3333, 0.3797], ["C", 0.8333, 0.6667, 0.3797], ["C", 0.8333, 0.1667, 0.3797], ["Si", 1.0, 0.5, 0.3423], ["Si", 0.1667, 0.8333, 0.3423], ["Si", 0.0, 0.0, 0.3423], ["Si", 0.1667, 0.3333, 0.3423], ["Si", 0.3333, 0.6667, 0.3423], ["Si", 0.3333, 0.1667, 0.3423], ["Si", 0.5, 0.5, 0.3423], ["Si", 0.6667, 0.8333, 0.3423], ["Si", 0.5, 1.0, 0.3423], ["Si", 0.6667, 0.3333, 0.3423], ["Si", 0.8333, 0.6667, 0.3423], ["Si", 0.8333, 0.1667, 0.3423], ["C", 0.1667, 0.6667, 0.3298], ["C", 0.3333, 0.0, 0.3298], ["C", 0.1667, 0.1667, 0.3298], ["C", 0.3333, 0.5, 0.3298], ["C", 0.5, 0.8333, 0.3298], ["C", 0.5, 0.3333, 0.3298], ["C", 0.6667, 0.6667, 0.3298], ["C", 0.8333, 0.0, 0.3298], ["C", 0.6667, 0.1667, 0.3298], ["C", 0.8333, 0.5, 0.3298], ["C", 0.0, 0.8333, 0.3298], ["C", 0.0, 0.3333, 0.3298], ["H", 0.1667, 0.6667, 0.3087], ["H", 0.3333, 0.0, 0.3087], ["H", 0.1667, 0.1667, 0.3087], ["H", 0.3333, 0.5, 0.3087], ["H", 0.5, 0.8333, 0.3087], ["H", 0.5, 0.3333, 0.3087], ["H", 0.6667, 0.6667, 0.3087], ["H", 0.8333, 0.0, 0.3087], ["H", 0.6667, 0.1667, 0.3087], ["H", 0.8333, 0.5, 0.3087], ["H", 0.0, 0.8333, 0.3087], ["H", 0.0, 0.3333, 0.3087], ["Si", 0.9967, 0.4999, 0.9974], ["Si", 0.1628, 0.8329, 0.9991], ["Si", 0.0017, 0.9993, 0.0104], ["Si", 0.1668, 0.3351, 0.9986], ["Si", 0.3327, 0.669, 0.9981], ["Si", 0.3359, 0.1633, 0.9973], ["Si", 0.4963, 0.5008, 0.9978], ["Si", 0.6637, 0.83, 0.0086], ["Si", 0.5113, 0.0066, 0.9985], ["Si", 0.667, 0.3392, 0.9981], ["Si", 0.8302, 0.6804, 0.9993], ["Si", 0.8393, 0.1662, 0.9984], ["C", 0.1653, 0.6668, 0.0112], ["C", 0.3366, 0.9988, 0.011], ["C", 0.1687, 0.1676, 0.012], ["C", 0.3321, 0.5019, 0.0115], ["C", 0.4996, 0.8353, 0.0125], ["C", 0.4972, 0.3336, 0.0111], ["C", 0.6611, 0.6631, 0.0139], ["C", 0.8323, 0.9984, 0.0137], ["C", 0.6738, 0.1726, 0.0115], ["C", 0.8332, 0.5087, 0.0106], ["C", 0.0001, 0.8328, 0.0144], ["C", 0.0003, 0.334, 0.0116], ["Si", 0.1663, 0.6659, 0.0488], ["Si", 0.3349, 0.0004, 0.0487], ["Si", 0.169, 0.1684, 0.0503], ["Si", 0.3326, 0.5004, 0.0489], ["Si", 0.4984, 0.8332, 0.0503], ["Si", 0.4994, 0.333, 0.0486], ["Si", 0.665, 0.6641, 0.0508], ["Si", 0.8327, 0.0007, 0.0516], ["Si", 0.6682, 0.169, 0.0489], ["Si", 0.8334, 0.5014, 0.0485], ["Si", 0.0004, 0.8316, 0.0512], ["Si", 0.9999, 0.3347, 0.0489], ["C", 0.1667, 0.5, 0.062], ["C", 0.3333, 0.8333, 0.062], ["C", 0.1667, 1.0, 0.062], ["C", 0.3333, 0.3333, 0.062], ["C", 0.5, 0.6667, 0.062], ["C", 0.5, 0.1667, 0.062], ["C", 0.6667, 0.5, 0.062], ["C", 0.8333, 0.8333, 0.062], ["C", 0.6667, 1.0, 0.062], ["C", 0.8333, 0.3333, 0.062], ["C", 0.0, 0.6667, 0.062], ["C", 0.0, 0.1667, 0.062], ["Si", 0.1667, 0.5, 0.0994], ["Si", 0.3333, 0.8333, 0.0994], ["Si", 0.1667, 1.0, 0.0994], ["Si", 0.3333, 0.3333, 0.0994], ["Si", 0.5, 0.6667, 0.0994], ["Si", 0.5, 0.1667, 0.0994], ["Si", 0.6667, 0.5, 0.0994], ["Si", 0.8333, 0.8333, 0.0994], ["Si", 0.6667, 1.0, 0.0994], ["Si", 0.8333, 0.3333, 0.0994], ["Si", 0.0, 0.6667, 0.0994], ["Si", 0.0, 0.1667, 0.0994], ["C", 0.1667, 0.6667, 0.1119], ["C", 0.3333, 0.0, 0.1119], ["C", 0.1667, 0.1667, 0.1119], ["C", 0.3333, 0.5, 0.1119], ["C", 0.5, 0.8333, 0.1119], ["C", 0.5, 0.3333, 0.1119], ["C", 0.6667, 0.6667, 0.1119], ["C", 0.8333, 0.0, 0.1119], ["C", 0.6667, 0.1667, 0.1119], ["C", 0.8333, 0.5, 0.1119], ["C", 0.0, 0.8333, 0.1119], ["C", 0.0, 0.3333, 0.1119], ["Si", 0.1667, 0.6667, 0.1492], ["Si", 0.3333, 0.0, 0.1492], ["Si", 0.1667, 0.1667, 0.1492], ["Si", 0.3333, 0.5, 0.1492], ["Si", 0.5, 0.8333, 0.1492], ["Si", 0.5, 0.3333, 0.1492], ["Si", 0.6667, 0.6667, 0.1492], ["Si", 0.8333, 0.0, 0.1492], ["Si", 0.6667, 0.1667, 0.1492], ["Si", 0.8333, 0.5, 0.1492], ["Si", 0.0, 0.8333, 0.1492], ["Si", 0.0, 0.3333, 0.1492], ["C", 1.0, 0.5, 0.1615], ["C", 0.1667, 0.8333, 0.1615], ["C", 0.0, 0.0, 0.1615], ["C", 0.1667, 0.3333, 0.1615], ["C", 0.3333, 0.6667, 0.1615], ["C", 0.3333, 0.1667, 0.1615], ["C", 0.5, 0.5, 0.1615], ["C", 0.6667, 0.8333, 0.1615], ["C", 0.5, 1.0, 0.1615], ["C", 0.6667, 0.3333, 0.1615], ["C", 0.8333, 0.6667, 0.1615], ["C", 0.8333, 0.1667, 0.1615], ["Si", 1.0, 0.5, 0.1989], ["Si", 0.1667, 0.8333, 0.1989], ["Si", 0.0, 0.0, 0.1989], ["Si", 0.1667, 0.3333, 0.1989], ["Si", 0.3333, 0.6667, 0.1989], ["Si", 0.3333, 0.1667, 0.1989], ["Si", 0.5, 0.5, 0.1989], ["Si", 0.6667, 0.8333, 0.1989], ["Si", 0.5, 1.0, 0.1989], ["Si", 0.6667, 0.3333, 0.1989], ["Si", 0.8333, 0.6667, 0.1989], ["Si", 0.8333, 0.1667, 0.1989], ["C", 0.1667, 0.6667, 0.2113], ["C", 0.3333, 0.0, 0.2113], ["C", 0.1667, 0.1667, 0.2113], ["C", 0.3333, 0.5, 0.2113], ["C", 0.5, 0.8333, 0.2113], ["C", 0.5, 0.3333, 0.2113], ["C", 0.6667, 0.6667, 0.2113], ["C", 0.8333, 0.0, 0.2113], ["C", 0.6667, 0.1667, 0.2113], ["C", 0.8333, 0.5, 0.2113], ["C", 0.0, 0.8333, 0.2113], ["C", 0.0, 0.3333, 0.2113], ["H", 0.1667, 0.6667, 0.2325], ["H", 0.3333, 0.0, 0.2325], ["H", 0.1667, 0.1667, 0.2325], ["H", 0.3333, 0.5, 0.2325], ["H", 0.5, 0.8333, 0.2325], ["H", 0.5, 0.3333, 0.2325], ["H", 0.6667, 0.6667, 0.2325], ["H", 0.8333, 0.0, 0.2325], ["H", 0.6667, 0.1667, 0.2325], ["H", 0.8333, 0.5, 0.2325], ["H", 0.0, 0.8333, 0.2325], ["H", 0.0, 0.3333, 0.2325], ["Ba", 0.6238, 0.7741, 0.9402], ["Ti", 0.478, 0.5667, 0.7455], ["O", 0.44, 0.6713, 0.8273], ["Ba", 0.5938, 0.5914, 0.853], ["O", 0.1871, 0.0868, 0.6679], ["Ba", 0.1123, 0.5325, 0.7214], ["Ba", 0.0506, 0.0537, 0.9474], ["O", 0.6271, 0.9563, 0.68], ["O", 0.6631, 0.3422, 0.9664], ["O", 0.6268, 0.2521, 0.6483], ["O", 0.3787, 0.9312, 0.8512], ["O", 0.1304, 0.3167, 0.6718], ["O", 0.6568, 0.3284, 0.5755], ["Ba", 0.265, 0.6767, 0.5962], ["O", 0.6924, 0.1305, 0.8625], ["O", 0.547, 0.7511, 0.7591], ["Ba", 0.2668, 0.6534, 0.8669], ["O", 0.3564, 0.406, 0.7649], ["Ba", 0.3301, 0.9034, 0.9369], ["O", 0.1714, 0.8215, 0.5727], ["Ba", 0.5136, 0.2775, 0.7594], ["O", 0.5202, 0.7192, 0.6188], ["O", 0.1823, 0.171, 0.9], ["Ti", 0.0305, 0.2095, 0.5931], ["O", 0.1687, 0.3203, 0.9672], ["Ba", 0.4528, 0.2936, 0.6092], ["O", 0.3206, 0.3445, 0.8474], ["O", 0.675, 0.4262, 0.8274], ["O", 0.8981, 0.0055, 0.6539], ["O", 0.3786, 0.4907, 0.8975], ["Ba", 0.0458, 0.7597, 0.6737], ["Ba", 0.4116, 0.878, 0.741], ["O", 0.9353, 0.7796, 0.7916], ["O", 0.5334, 0.8839, 0.8988], ["O", 0.1355, 0.7216, 0.9014], ["O", 0.124, 0.7109, 0.6324], ["O", 0.8548, 0.134, 0.9678], ["O", 0.4882, 0.9737, 0.5749], ["Ba", 0.8702, 0.0382, 0.8772], ["Ba", 0.8736, 0.5231, 0.794], ["O", 0.9037, 0.0534, 0.7118], ["Ba", 0.6066, 0.9163, 0.8093], ["O", 0.8954, 0.5025, 0.6935], ["Ba", 0.7313, 0.2165, 0.9349], ["Ba", 0.2095, 0.8281, 0.8036], ["O", 0.1287, 0.8316, 0.9682], ["O", 0.1851, 0.672, 0.7626], ["Ti", 0.7904, 0.94, 0.6851], ["Ba", 0.4371, 0.1931, 0.8297], ["O", 0.0187, 0.5072, 0.5734], ["Ba", 0.8521, 0.4116, 0.8645], ["Ba", 0.4207, 0.6826, 0.67], ["O", 0.539, 0.0051, 0.9672], ["Ba", 0.8219, 0.843, 0.7487], ["O", 0.8778, 0.0114, 0.7911], ["Ba", 0.2127, 0.2347, 0.7121], ["Ba", 0.1497, 0.9367, 0.8773], ["Ba", 0.6658, 0.0178, 0.6096], ["Ti", 0.6263, 0.6639, 0.5982], ["Ba", 0.8483, 0.4728, 0.6092], ["O", 0.4466, 0.21, 0.714], ["Ti", 0.2385, 0.333, 0.8797], ["O", 0.5099, 0.5245, 0.9664], ["O", 0.2665, 0.7705, 0.6973], ["O", 0.8241, 0.7386, 0.97], ["O", 0.8216, 0.6771, 0.5763], ["O", 0.3816, 0.5364, 0.714], ["O", 0.079, 0.3542, 0.8785], ["O", 0.1192, 0.005, 0.8281], ["Ba", 0.9085, 0.6407, 0.9323], ["O", 0.6381, 0.549, 0.7422], ["O", 0.4994, 0.5161, 0.5749], ["Ti", 0.5167, 0.0126, 0.8777], ["O", 0.4457, 0.1009, 0.8983], ["O", 0.3112, 0.1463, 0.5734], ["O", 0.6741, 0.831, 0.5744], ["O", 0.7357, 0.4241, 0.9061], ["Ti", 0.9386, 0.92, 0.8131], ["Ba", 0.0606, 0.8925, 0.6056], ["O", 0.8011, 0.8556, 0.8393], ["O", 0.3461, 0.6877, 0.9663], ["O", 0.4556, 0.0462, 0.7854], ["O", 0.8544, 0.1766, 0.5736], ["O", 0.0669, 0.5686, 0.8264], ["O", 0.9911, 0.4904, 0.9656], ["O", 0.1706, 0.3543, 0.5731], ["O", 0.1571, 0.1784, 0.6171], ["Ba", 0.1802, 0.4925, 0.9343], ["O", 0.9541, 0.2441, 0.6225], ["Ba", 0.6531, 0.4803, 0.6891], ["Ba", 0.8483, 0.2696, 0.6697], ["Ba", 0.4782, 0.3393, 0.9288], ["O", 0.6793, 0.5832, 0.6236], ["O", 0.3228, 0.1496, 0.9657], ["Ti", 0.0878, 0.162, 0.6509], ["Ba", 0.4253, 0.0591, 0.6747], ["Ba", 0.2362, 0.4631, 0.8061], ["O", 0.9966, 0.0359, 0.5738], ["O", 0.8667, 0.8794, 0.9128], ["O", 0.742, 0.7579, 0.6931]]}, "structure_after_r2scan": {"lattice_angstrom": [[9.228, 5.328, 0.0], [-9.228, 5.328, 0.0], [0.0, 0.0, 50.637]], "sites_fractional": [["Si", 0.9985, 0.4983, 0.5419], ["Si", 0.1689, 0.8358, 0.5416], ["Si", 0.9988, 0.0068, 0.5416], ["Si", 0.1641, 0.3349, 0.5404], ["Si", 0.334, 0.6683, 0.5324], ["Si", 0.3281, 0.1622, 0.5421], ["Si", 0.5007, 0.5004, 0.5417], ["Si", 0.6692, 0.8325, 0.5417], ["Si", 0.4952, 0.9984, 0.5428], ["Si", 0.6634, 0.3309, 0.5435], ["Si", 0.8304, 0.6678, 0.5439], ["Si", 0.8339, 0.1677, 0.5409], ["C", 0.1654, 0.6664, 0.5282], ["C", 0.3329, 0.9997, 0.5285], ["C", 0.1655, 0.1694, 0.5286], ["C", 0.3337, 0.4998, 0.5287], ["C", 0.5025, 0.8348, 0.5288], ["C", 0.4975, 0.3327, 0.5299], ["C", 0.6658, 0.6658, 0.5291], ["C", 0.8311, 0.9997, 0.5285], ["C", 0.6646, 0.1653, 0.5299], ["C", 0.8319, 0.5011, 0.5304], ["C", 0.999, 0.8359, 0.5307], ["C", 0.9991, 0.3343, 0.5281], ["Si", 0.1656, 0.6667, 0.4906], ["Si", 0.3335, 0.0006, 0.4918], ["Si", 0.1659, 0.1665, 0.4917], ["Si", 0.3334, 0.4987, 0.4906], ["Si", 0.5015, 0.8347, 0.4909], ["Si", 0.5002, 0.3332, 0.4923], ["Si", 0.6673, 0.6661, 0.4919], ["Si", 0.8331, 0.9996, 0.4916], ["Si", 0.6659, 0.1667, 0.4923], ["Si", 0.8324, 0.4998, 0.4926], ["Si", 0.9996, 0.8341, 0.4925], ["Si", 0.9989, 0.3327, 0.4914], ["C", 0.1667, 0.5, 0.4791], ["C", 0.3333, 0.8333, 0.4791], ["C", 0.1667, 1.0, 0.4791], ["C", 0.3333, 0.3333, 0.4791], ["C", 0.5, 0.6667, 0.4791], ["C", 0.5, 0.1667, 0.4791], ["C", 0.6667, 0.5, 0.4791], ["C", 0.8333, 0.8333, 0.4791], ["C", 0.6667, 1.0, 0.4791], ["C", 0.8333, 0.3333, 0.4791], ["C", 0.0, 0.6667, 0.4791], ["C", 0.0, 0.1667, 0.4791], ["Si", 0.1667, 0.5, 0.4417], ["Si", 0.3333, 0.8333, 0.4417], ["Si", 0.1667, 1.0, 0.4417], ["Si", 0.3333, 0.3333, 0.4417], ["Si", 0.5, 0.6667, 0.4417], ["Si", 0.5, 0.1667, 0.4417], ["Si", 0.6667, 0.5, 0.4417], ["Si", 0.8333, 0.8333, 0.4417], ["Si", 0.6667, 1.0, 0.4417], ["Si", 0.8333, 0.3333, 0.4417], ["Si", 0.0, 0.6667, 0.4417], ["Si", 0.0, 0.1667, 0.4417], ["C", 0.1667, 0.6667, 0.4293], ["C", 0.3333, 0.0, 0.4293], ["C", 0.1667, 0.1667, 0.4293], ["C", 0.3333, 0.5, 0.4293], ["C", 0.5, 0.8333, 0.4293], ["C", 0.5, 0.3333, 0.4293], ["C", 0.6667, 0.6667, 0.4293], ["C", 0.8333, 0.0, 0.4293], ["C", 0.6667, 0.1667, 0.4293], ["C", 0.8333, 0.5, 0.4293], ["C", 0.0, 0.8333, 0.4293], ["C", 0.0, 0.3333, 0.4293], ["Si", 0.1667, 0.6667, 0.392], ["Si", 0.3333, 0.0, 0.392], ["Si", 0.1667, 0.1667, 0.392], ["Si", 0.3333, 0.5, 0.392], ["Si", 0.5, 0.8333, 0.392], ["Si", 0.5, 0.3333, 0.392], ["Si", 0.6667, 0.6667, 0.392], ["Si", 0.8333, 0.0, 0.392], ["Si", 0.6667, 0.1667, 0.392], ["Si", 0.8333, 0.5, 0.392], ["Si", 0.0, 0.8333, 0.392], ["Si", 0.0, 0.3333, 0.392], ["C", 1.0, 0.5, 0.3797], ["C", 0.1667, 0.8333, 0.3797], ["C", 0.0, 0.0, 0.3797], ["C", 0.1667, 0.3333, 0.3797], ["C", 0.3333, 0.6667, 0.3797], ["C", 0.3333, 0.1667, 0.3797], ["C", 0.5, 0.5, 0.3797], ["C", 0.6667, 0.8333, 0.3797], ["C", 0.5, 1.0, 0.3797], ["C", 0.6667, 0.3333, 0.3797], ["C", 0.8333, 0.6667, 0.3797], ["C", 0.8333, 0.1667, 0.3797], ["Si", 1.0, 0.5, 0.3423], ["Si", 0.1667, 0.8333, 0.3423], ["Si", 0.0, 0.0, 0.3423], ["Si", 0.1667, 0.3333, 0.3423], ["Si", 0.3333, 0.6667, 0.3423], ["Si", 0.3333, 0.1667, 0.3423], ["Si", 0.5, 0.5, 0.3423], ["Si", 0.6667, 0.8333, 0.3423], ["Si", 0.5, 1.0, 0.3423], ["Si", 0.6667, 0.3333, 0.3423], ["Si", 0.8333, 0.6667, 0.3423], ["Si", 0.8333, 0.1667, 0.3423], ["C", 0.1667, 0.6667, 0.3298], ["C", 0.3333, 0.0, 0.3298], ["C", 0.1667, 0.1667, 0.3298], ["C", 0.3333, 0.5, 0.3298], ["C", 0.5, 0.8333, 0.3298], ["C", 0.5, 0.3333, 0.3298], ["C", 0.6667, 0.6667, 0.3298], ["C", 0.8333, 0.0, 0.3298], ["C", 0.6667, 0.1667, 0.3298], ["C", 0.8333, 0.5, 0.3298], ["C", 0.0, 0.8333, 0.3298], ["C", 0.0, 0.3333, 0.3298], ["H", 0.1667, 0.6667, 0.3087], ["H", 0.3333, 0.0, 0.3087], ["H", 0.1667, 0.1667, 0.3087], ["H", 0.3333, 0.5, 0.3087], ["H", 0.5, 0.8333, 0.3087], ["H", 0.5, 0.3333, 0.3087], ["H", 0.6667, 0.6667, 0.3087], ["H", 0.8333, 0.0, 0.3087], ["H", 0.6667, 0.1667, 0.3087], ["H", 0.8333, 0.5, 0.3087], ["H", 0.0, 0.8333, 0.3087], ["H", 0.0, 0.3333, 0.3087], ["Si", 0.9976, 0.4974, 0.9975], ["Si", 0.1637, 0.8319, 0.9989], ["Si", 0.0016, 0.9979, 0.0098], ["Si", 0.166, 0.3319, 0.9983], ["Si", 0.3326, 0.6669, 0.9978], ["Si", 0.3356, 0.1615, 0.9975], ["Si", 0.4964, 0.4985, 0.9977], ["Si", 0.6646, 0.8295, 0.0089], ["Si", 0.509, 0.0048, 0.9981], ["Si", 0.6681, 0.3385, 0.9978], ["Si", 0.8314, 0.6794, 0.9995], ["Si", 0.8382, 0.1629, 0.9985], ["C", 0.1656, 0.6654, 0.011], ["C", 0.3362, 0.9973, 0.0111], ["C", 0.169, 0.1662, 0.0121], ["C", 0.3319, 0.4998, 0.0111], ["C", 0.4997, 0.8341, 0.0122], ["C", 0.4982, 0.3323, 0.0109], ["C", 0.6611, 0.6619, 0.0137], ["C", 0.8329, 0.9976, 0.0142], ["C", 0.6729, 0.1709, 0.0111], ["C", 0.8341, 0.5072, 0.0105], ["C", 0.0013, 0.8325, 0.0143], ["C", 0.9999, 0.3315, 0.0115], ["Si", 0.1664, 0.6657, 0.0486], ["Si", 0.3349, 0.9999, 0.0486], ["Si", 0.1686, 0.1676, 0.0502], ["Si", 0.3322, 0.4997, 0.0486], ["Si", 0.4984, 0.8328, 0.0502], ["Si", 0.4994, 0.3326, 0.0485], ["Si", 0.6646, 0.6637, 0.0507], ["Si", 0.833, 0.0006, 0.0518], ["Si", 0.6681, 0.1688, 0.0486], ["Si", 0.8335, 0.5013, 0.0484], ["Si", 0.0008, 0.8319, 0.0511], ["Si", 0.9997, 0.3341, 0.0488], ["C", 0.1667, 0.5, 0.062], ["C", 0.3333, 0.8333, 0.062], ["C", 0.1667, 1.0, 0.062], ["C", 0.3333, 0.3333, 0.062], ["C", 0.5, 0.6667, 0.062], ["C", 0.5, 0.1667, 0.062], ["C", 0.6667, 0.5, 0.062], ["C", 0.8333, 0.8333, 0.062], ["C", 0.6667, 1.0, 0.062], ["C", 0.8333, 0.3333, 0.062], ["C", 0.0, 0.6667, 0.062], ["C", 0.0, 0.1667, 0.062], ["Si", 0.1667, 0.5, 0.0994], ["Si", 0.3333, 0.8333, 0.0994], ["Si", 0.1667, 1.0, 0.0994], ["Si", 0.3333, 0.3333, 0.0994], ["Si", 0.5, 0.6667, 0.0994], ["Si", 0.5, 0.1667, 0.0994], ["Si", 0.6667, 0.5, 0.0994], ["Si", 0.8333, 0.8333, 0.0994], ["Si", 0.6667, 1.0, 0.0994], ["Si", 0.8333, 0.3333, 0.0994], ["Si", 0.0, 0.6667, 0.0994], ["Si", 0.0, 0.1667, 0.0994], ["C", 0.1667, 0.6667, 0.1119], ["C", 0.3333, 0.0, 0.1119], ["C", 0.1667, 0.1667, 0.1119], ["C", 0.3333, 0.5, 0.1119], ["C", 0.5, 0.8333, 0.1119], ["C", 0.5, 0.3333, 0.1119], ["C", 0.6667, 0.6667, 0.1119], ["C", 0.8333, 0.0, 0.1119], ["C", 0.6667, 0.1667, 0.1119], ["C", 0.8333, 0.5, 0.1119], ["C", 0.0, 0.8333, 0.1119], ["C", 0.0, 0.3333, 0.1119], ["Si", 0.1667, 0.6667, 0.1492], ["Si", 0.3333, 0.0, 0.1492], ["Si", 0.1667, 0.1667, 0.1492], ["Si", 0.3333, 0.5, 0.1492], ["Si", 0.5, 0.8333, 0.1492], ["Si", 0.5, 0.3333, 0.1492], ["Si", 0.6667, 0.6667, 0.1492], ["Si", 0.8333, 0.0, 0.1492], ["Si", 0.6667, 0.1667, 0.1492], ["Si", 0.8333, 0.5, 0.1492], ["Si", 0.0, 0.8333, 0.1492], ["Si", 0.0, 0.3333, 0.1492], ["C", 1.0, 0.5, 0.1615], ["C", 0.1667, 0.8333, 0.1615], ["C", 0.0, 0.0, 0.1615], ["C", 0.1667, 0.3333, 0.1615], ["C", 0.3333, 0.6667, 0.1615], ["C", 0.3333, 0.1667, 0.1615], ["C", 0.5, 0.5, 0.1615], ["C", 0.6667, 0.8333, 0.1615], ["C", 0.5, 1.0, 0.1615], ["C", 0.6667, 0.3333, 0.1615], ["C", 0.8333, 0.6667, 0.1615], ["C", 0.8333, 0.1667, 0.1615], ["Si", 1.0, 0.5, 0.1989], ["Si", 0.1667, 0.8333, 0.1989], ["Si", 0.0, 0.0, 0.1989], ["Si", 0.1667, 0.3333, 0.1989], ["Si", 0.3333, 0.6667, 0.1989], ["Si", 0.3333, 0.1667, 0.1989], ["Si", 0.5, 0.5, 0.1989], ["Si", 0.6667, 0.8333, 0.1989], ["Si", 0.5, 1.0, 0.1989], ["Si", 0.6667, 0.3333, 0.1989], ["Si", 0.8333, 0.6667, 0.1989], ["Si", 0.8333, 0.1667, 0.1989], ["C", 0.1667, 0.6667, 0.2113], ["C", 0.3333, 0.0, 0.2113], ["C", 0.1667, 0.1667, 0.2113], ["C", 0.3333, 0.5, 0.2113], ["C", 0.5, 0.8333, 0.2113], ["C", 0.5, 0.3333, 0.2113], ["C", 0.6667, 0.6667, 0.2113], ["C", 0.8333, 0.0, 0.2113], ["C", 0.6667, 0.1667, 0.2113], ["C", 0.8333, 0.5, 0.2113], ["C", 0.0, 0.8333, 0.2113], ["C", 0.0, 0.3333, 0.2113], ["H", 0.1667, 0.6667, 0.2325], ["H", 0.3333, 0.0, 0.2325], ["H", 0.1667, 0.1667, 0.2325], ["H", 0.3333, 0.5, 0.2325], ["H", 0.5, 0.8333, 0.2325], ["H", 0.5, 0.3333, 0.2325], ["H", 0.6667, 0.6667, 0.2325], ["H", 0.8333, 0.0, 0.2325], ["H", 0.6667, 0.1667, 0.2325], ["H", 0.8333, 0.5, 0.2325], ["H", 0.0, 0.8333, 0.2325], ["H", 0.0, 0.3333, 0.2325], ["Ba", 0.6276, 0.7667, 0.9419], ["Ti", 0.498, 0.5124, 0.7446], ["O", 0.4464, 0.6593, 0.8281], ["Ba", 0.5906, 0.5609, 0.8559], ["O", 0.2261, 0.0689, 0.6668], ["Ba", 0.1398, 0.4905, 0.7171], ["Ba", 0.0561, 0.0423, 0.947], ["O", 0.665, 0.9369, 0.6838], ["O", 0.6687, 0.3454, 0.9659], ["O", 0.6356, 0.228, 0.6495], ["O", 0.355, 0.899, 0.856], ["O", 0.142, 0.2839, 0.6751], ["O", 0.6559, 0.324, 0.5752], ["Ba", 0.2579, 0.6667, 0.5964], ["O", 0.6775, 0.0826, 0.8563], ["O", 0.5573, 0.6909, 0.7589], ["Ba", 0.259, 0.6158, 0.866], ["O", 0.3674, 0.352, 0.7631], ["Ba", 0.3262, 0.8902, 0.9355], ["O", 0.1723, 0.8186, 0.5729], ["Ba", 0.525, 0.2218, 0.7615], ["O", 0.5219, 0.7187, 0.6182], ["O", 0.1952, 0.1269, 0.8962], ["Ti", 0.0283, 0.2043, 0.5931], ["O", 0.1657, 0.3123, 0.9669], ["Ba", 0.4533, 0.2796, 0.609], ["O", 0.3005, 0.3237, 0.8475], ["O", 0.6607, 0.3916, 0.8293], ["O", 0.9278, 0.9827, 0.6553], ["O", 0.3599, 0.4519, 0.8982], ["Ba", 0.0634, 0.7327, 0.6752], ["Ba", 0.4337, 0.8266, 0.7403], ["O", 0.9491, 0.7413, 0.7912], ["O", 0.5478, 0.8515, 0.8961], ["O", 0.1288, 0.6834, 0.9031], ["O", 0.0985, 0.6907, 0.6308], ["O", 0.8487, 0.1228, 0.9679], ["O", 0.4859, 0.9736, 0.5742], ["Ba", 0.8539, 0.0017, 0.8776], ["Ba", 0.8619, 0.4809, 0.7967], ["O", 0.9398, 0.0022, 0.7142], ["Ba", 0.6219, 0.9037, 0.811], ["O", 0.918, 0.472, 0.693], ["Ba", 0.7319, 0.2108, 0.9359], ["Ba", 0.2205, 0.7881, 0.803], ["O", 0.1323, 0.8315, 0.9678], ["O", 0.2112, 0.6146, 0.7635], ["Ti", 0.8221, 0.9105, 0.6865], ["Ba", 0.4122, 0.1615, 0.836], ["O", 0.0159, 0.5051, 0.5733], ["Ba", 0.8339, 0.3711, 0.8656], ["Ba", 0.4792, 0.6596, 0.6688], ["O", 0.5321, 0.0037, 0.9666], ["Ba", 0.8332, 0.7944, 0.7495], ["O", 0.8792, 0.9651, 0.7926], ["Ba", 0.2325, 0.19, 0.7144], ["Ba", 0.0898, 0.8591, 0.8756], ["Ba", 0.6616, 0.0158, 0.6073], ["Ti", 0.6234, 0.6556, 0.5972], ["Ba", 0.8463, 0.462, 0.6097], ["O", 0.459, 0.1529, 0.7164], ["Ti", 0.2218, 0.2932, 0.8806], ["O", 0.5104, 0.5194, 0.9661], ["O", 0.2948, 0.7297, 0.6951], ["O", 0.827, 0.7383, 0.9702], ["O", 0.8146, 0.6725, 0.5763], ["O", 0.4164, 0.4864, 0.7119], ["O", 0.0523, 0.2983, 0.8845], ["O", 0.138, 0.9737, 0.8249], ["Ba", 0.8985, 0.6206, 0.9341], ["O", 0.6605, 0.4971, 0.7433], ["O", 0.494, 0.5097, 0.5746], ["Ti", 0.5182, 0.9799, 0.8773], ["O", 0.5033, 0.0975, 0.9008], ["O", 0.309, 0.1442, 0.5732], ["O", 0.6707, 0.827, 0.5739], ["O", 0.7218, 0.4357, 0.9017], ["Ti", 0.9515, 0.8797, 0.8133], ["Ba", 0.0508, 0.8809, 0.6053], ["O", 0.839, 0.8117, 0.8433], ["O", 0.3471, 0.6852, 0.966], ["O", 0.468, 0.9862, 0.7837], ["O", 0.8553, 0.1736, 0.573], ["O", 0.0569, 0.5395, 0.8291], ["O", 0.9917, 0.4841, 0.9657], ["O", 0.1677, 0.3502, 0.5731], ["O", 0.1597, 0.1769, 0.6182], ["Ba", 0.1794, 0.4865, 0.9338], ["O", 0.9449, 0.2407, 0.621], ["Ba", 0.6652, 0.4332, 0.6899], ["Ba", 0.862, 0.2374, 0.6679], ["Ba", 0.476, 0.3285, 0.9291], ["O", 0.6589, 0.5629, 0.6233], ["O", 0.3224, 0.1459, 0.9658], ["Ti", 0.1169, 0.1396, 0.6532], ["Ba", 0.4455, 0.0194, 0.6752], ["Ba", 0.2657, 0.4622, 0.7998], ["O", 0.9956, 0.032, 0.5739], ["O", 0.8725, 0.8569, 0.9132], ["O", 0.7555, 0.7204, 0.6908]]}, "definitions": "The barrier for holes is the channel's valence edge less the insulator's, and that for electrons is the insulator's conduction edge less the channel's. By our own rule, the glass's valence edge passes over one filled level for every 20 anions, which in oxides usually puts it 0.2 to 0.7 eV under the highest, and with nitrogen can put it further. Its conduction edge passes over up to as many empty levels that are spread over fewer than ten atoms.", "run_times": ["r²SCAN and HSE06 on the channel's crystal (8 atoms): 8 s on 16 vCPUs (Intel Xeon).", "melt, quench and vibrations of the glass with PET-MAD, 6 runs (88 atoms): 567 to 1,671 s each on 4 vCPUs (AMD EPYC, Intel Xeon).", "r²SCAN relaxation of the glass in the DFT code, 6 runs (88 atoms): 471 to 1,022 s each on 16 vCPUs (Intel Xeon).", "levels of the glass in the DFT code, once with HSE06 and twice with dielectric-dependent PBE0, 6 runs (88 atoms): 453 to 738 s each on 16 vCPUs (Intel Xeon).", "melt and quench of the insulator on the channel with PET-MAD, 10 runs (268 atoms): 970 to 1,612 s each on 16 vCPUs (AMD EPYC).", "r²SCAN relaxation of the stack in the DFT code, 10 runs (364 atoms): 248 to 932 s each on 16 vCPUs (AMD EPYC, Intel Xeon)."]}